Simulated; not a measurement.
{"material": "amorphous Ge₃₀Se₆₁Te₉", "nominal_atomic_percent": {"Ge": 30.0, "Se": 61.0, "Te": 9.0}, "how_its_cells_were_made": "A learned potential (a NEP) cooled 6 melts of about 100 atoms (starting temperature 1200 K) at 0.7 K/ps, under 0.3 GPa, and another, PET-MAD, annealed them. VASP, in r²SCAN+rVV10 without spin, then relaxed each glass's atoms and volume at 0 K. The melts were cooled under a load, which was chosen to bring six trial glasses near their measured densities. So fast a quench leaves more disorder than a real glass has, and the composition may really crystallise or unmix.", "cell": "Number 5 of 6. One cell's values scatter about the glass's.", "atoms_in_the_cell": {"Ge": 30, "Se": 61, "Te": 9}, "structure": {"method": "A learned potential's quench, last relaxed in r²SCAN+rVV10 by our DFT code.", "cubic_cell_side_angstrom": 14.557, "positions_angstrom": {"Ge": [[11.75, 5.2, 5.56], [10.83, 2.07, 7.08], [12.43, 1.63, 14.17], [13.18, 13.12, 0.87], [8.54, 4.1, 12.69], [14.21, 5.42, 10.01], [7.5, 3.7, 6.01], [0.83, 0.98, 2.34], [13.06, 10.96, 10.45], [2.27, 9.53, 14.53], [13.47, 5.72, 3.11], [0.74, 8.29, 8.89], [5.41, 7.97, 13.98], [2.02, 12.88, 0.31], [2.13, 4.23, 3.28], [2.45, 6.76, 12.47], [3.85, 0.44, 8.97], [6.84, 1.02, 14.05], [10.44, 7.97, 3.49], [11.73, 3.88, 12.08], [9.1, 11.25, 2.79], [7.44, 14.31, 2.28], [4.94, 4.16, 4.36], [11.25, 13.5, 8.67], [6.14, 2.04, 10.94], [6.0, 11.98, 4.57], [1.7, 2.42, 10.23], [8.97, 8.69, 0.2], [3.03, 12.1, 6.65], [5.98, 10.14, 7.78]], "Se": [[13.91, 6.21, 5.4], [5.85, 14.28, 4.01], [4.82, 1.66, 13.11], [0.71, 8.14, 13.38], [0.11, 13.54, 13.65], [3.07, 5.43, 5.09], [11.23, 14.23, 0.2], [7.06, 5.18, 4.19], [6.85, 13.3, 0.23], [10.1, 7.22, 13.35], [13.97, 13.78, 3.04], [10.07, 10.79, 0.63], [1.92, 6.35, 10.07], [3.48, 14.43, 6.65], [3.89, 10.98, 8.56], [3.8, 11.08, 4.64], [5.97, 8.2, 6.35], [10.06, 6.85, 5.55], [9.46, 13.51, 3.3], [13.12, 13.33, 10.11], [14.39, 3.32, 8.94], [7.56, 2.02, 1.58], [7.04, 9.67, 13.79], [0.8, 10.39, 9.88], [6.8, 10.66, 2.77], [0.88, 5.62, 1.81], [5.46, 2.52, 5.97], [1.8, 0.05, 10.14], [13.08, 10.77, 1.35], [10.16, 1.02, 9.08], [11.36, 4.3, 7.71], [8.37, 1.47, 12.3], [2.93, 0.05, 1.61], [12.78, 1.75, 11.81], [3.73, 2.88, 9.1], [7.68, 4.95, 8.05], [10.38, 10.15, 4.44], [4.27, 8.22, 11.9], [11.71, 13.37, 6.34], [3.86, 8.3, 1.23], [9.92, 4.38, 10.68], [13.28, 5.69, 12.15], [4.12, 3.48, 2.23], [7.21, 11.82, 6.6], [1.3, 3.13, 12.47], [9.21, 2.17, 5.33], [6.46, 5.07, 11.75], [12.62, 10.33, 12.59], [1.89, 8.37, 6.81], [1.15, 2.3, 4.29], [14.22, 2.47, 0.93], [8.53, 7.45, 2.17], [0.67, 12.12, 6.54], [11.56, 10.18, 8.67], [12.7, 0.93, 6.19], [13.23, 7.16, 8.67], [9.81, 11.69, 9.14], [6.79, 9.8, 9.96], [3.11, 4.51, 13.12], [5.83, 14.26, 9.88], [12.38, 7.61, 2.13]], "Te": [[11.89, 3.68, 3.48], [3.47, 11.45, 13.27], [8.38, 7.8, 9.6], [1.06, 10.89, 1.95], [10.42, 8.66, 11.24], [5.46, 6.18, 7.78], [10.95, 3.71, 0.0], [0.04, 9.72, 5.8], [5.94, 5.45, 14.2]]}}, "density": {"method": "The volume that VASP's r²SCAN+rVV10 gave after the learned potential's quench.", "known_error": "It was about 4% under the measured density in 32 chalcogenide glasses and films.", "g_per_cm3": 4.38}, "thermal_conductivity": {"method": "Calculated by the harmonic theory of Allen and Feldman, in r²SCAN+rVV10 without spin, by our plane-wave PAW DFT code. That relaxed the cell's atoms again at its volume, to 0.003 eV/Å, and found its force constants by perturbation theory, at 300 eV and Γ. They were interpolated to 4×4×4 wavevectors, with the long-ranged forces of the Born charges. A mode's diffusivity sums its couplings to the others by the heat flux, and we gave that sum's delta function a Gaussian's standard deviation of 0.38 meV, which is four spacings of the lower half of the modes. The modes have Bose–Einstein statistics, and the structure is frozen at every temperature. Anharmonicity, the long free paths of sound waves, any electrons' heat and a film's interfaces are left out.", "known_error": "It usually reads low, and it failed its check on changes. For about 35 chalcogenide glasses and films at room temperature, it gave a median of about 0.75 of the measured value, and 0.6 to 1.15 for eight in ten. Most bulk selenides read about 0.7, as did Ge₂Sb₂Te₅, the best-measured film, while one laboratory's films and two Te-rich glasses mostly read high. It followed the changes among bulk Ge–Ga–Se glasses, but among like tellurides it did worse than assuming none. Other temperatures are unchecked, and many such glasses soften or crystallise below 600 K.", "at_300_k_w_per_m_k": 0.147, "along_x_y_and_z_at_300_k_w_per_m_k": [0.16, 0.166, 0.114], "by_temperature_w_per_m_k": {"100 K": 0.13, "150 K": 0.139, "200 K": 0.143, "250 K": 0.145, "300 K": 0.147, "400 K": 0.148, "500 K": 0.149, "600 K": 0.149}}, "dielectric_response": {"method": "Perturbation theory in r²SCAN+rVV10 by our DFT code, on one shifted k-point, with the ions' part from the harmonic modes at Γ. One soft mode can dominate that part in a cell.", "known_error": "These weren't checked against measurements, and defect levels in a quenched cell's gap can inflate them. In 99 chalcogenide cells the electronic constant was a median 6% above that of a method in VASP, and the static one 9%.", "electronic_dielectric_constant": 7.23, "static_dielectric_constant": 10.2, "mean_born_charges_e": {"Ge": 2.4, "Se": -1.21, "Te": 0.24}}, "run_times": ["r²SCAN+rVV10 relaxation, perturbation theory with a field and Allen–Feldman sums in our DFT code (100 atoms): 1,209 s on 16 vCPUs (AMD EPYC)."]}